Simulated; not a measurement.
{"series": "Responses to fields and strains: Fluorite oxides with 2 Mg on cation sites and 2 anion vacancies, in a cell of 32 formula units, stress-free", "what_changes": "the host", "about": "These values are gathered from the members' own records, and the series may have further members that aren't given here. A pair of members is compared in the methods that have both. The methods disagree on it if two put it in opposite orders, each by more than any stated margin, and it's otherwise too close to tell if one is within that margin. Signs are counted likewise. A percentage is null where the mean size is within the margin. Agreement between methods doesn't show that they're right.", "quantities": [{"quantity": "the polar phase's mean static permittivity", "methods_and_checks": ["DFT, for one domain at 0 K, from structures that the learned potential PET-MAD proposed. Each functional has its own relaxations. Against measurements, the static permittivity of stress-free cells in r²SCAN+rVV10 had errors of −31 to +145% (8 values) in HfO2 and its alloys and −11 to +27% (6 values) in ZrO2 and its alloys."], "members": [{"member": "Hf0.5Zr0.5O2", "r²SCAN+rVV10": 23.1, "r²SCAN": 23.5, "PBEsol": 24.3, "LDA": 23.4, "HSE06": 22.6}, {"member": "HfO2", "r²SCAN+rVV10": 20.6, "r²SCAN": 21.1, "PBEsol": 21.9, "LDA": 20.9, "HSE06": 20.4}, {"member": "ZrO2", "note": "Its own record lists a doubt. The polar phase's ions don't respond linearly to fields of ±1 MV/cm in r²SCAN+rVV10, so its linear values may hold only for much smaller ones.", "r²SCAN+rVV10": 28.6, "r²SCAN": 27.9, "PBEsol": 28.2, "HSE06": 26.3}, {"member": "Hf0.75Zr0.25O2", "r²SCAN+rVV10": 21.6, "r²SCAN": 22.1, "PBEsol": 22.8, "LDA": 21.9, "HSE06": 21.3}, {"member": "Hf0.25Zr0.75O2", "r²SCAN+rVV10": 24.4, "r²SCAN": 24.8, "PBEsol": 25.6, "LDA": 24.7, "HSE06": 23.7}], "agreement": {"margin": 0.3, "all methods": {"on_each_member's_sign": {"agree": 5, "disagree": 0}, "on_each_pair's_order": {"agree": 10, "disagree": 0}}, "r²SCAN against r²SCAN+rVV10": {"on_each_member's_sign": {"agree": 5, "disagree": 0}, "on_each_pair's_order": {"agree": 10, "disagree": 0}, "mean_difference": 0.22, "mean_absolute_difference_in_changes_between_members_as_percent_of_their_mean_size": 13.3}, "PBEsol against r²SCAN+rVV10": {"on_each_member's_sign": {"agree": 5, "disagree": 0}, "on_each_pair's_order": {"agree": 10, "disagree": 0}, "mean_difference": 0.9, "mean_absolute_difference_as_percent_of_the_mean_size": 4.5, "mean_absolute_difference_in_changes_between_members_as_percent_of_their_mean_size": 18.1}, "HSE06 against r²SCAN+rVV10": {"on_each_member's_sign": {"agree": 5, "disagree": 0}, "on_each_pair's_order": {"agree": 10, "disagree": 0}, "mean_difference": -0.8, "mean_absolute_difference_as_percent_of_the_mean_size": 3.4, "mean_absolute_difference_in_changes_between_members_as_percent_of_their_mean_size": 24.5}, "LDA against r²SCAN+rVV10": {"on_each_member's_sign": {"agree": 4, "disagree": 0}, "on_each_pair's_order": {"agree": 6, "disagree": 0}, "mean_difference": 0.3, "mean_absolute_difference_as_percent_of_the_mean_size": 1.3, "mean_absolute_difference_in_changes_between_members_as_percent_of_their_mean_size": 0.0}}}, {"quantity": "the polar phase's e33, in C/m²", "methods_and_checks": ["DFT, for one domain at 0 K, from structures that the learned potential PET-MAD proposed. Each functional has its own relaxations. Signs are for an axis along the polarisation, as counted from the fluorite structure. This quantity wasn't checked against measurements in HfO2 or ZrO2."], "members": [{"member": "Hf0.5Zr0.5O2", "r²SCAN": -0.7, "HSE06": -0.7}, {"member": "HfO2", "PBEsol": -0.82, "LDA": -0.93, "HSE06": -0.78}, {"member": "ZrO2", "note": "Its own record lists a doubt. The polar phase's ions don't respond linearly to fields of ±1 MV/cm in r²SCAN+rVV10, so its linear values may hold only for much smaller ones.", "r²SCAN": -0.66, "HSE06": -0.65}, {"member": "Hf0.75Zr0.25O2", "r²SCAN": -0.75, "PBEsol": -0.82, "LDA": -0.93, "HSE06": -0.75}, {"member": "Hf0.25Zr0.75O2", "r²SCAN": -0.68, "PBEsol": -0.75, "LDA": -0.82, "HSE06": -0.66}]}, {"quantity": "the polar phase's d33 with its plane clamped, in pm/V", "methods_and_checks": ["DFT, for one domain at 0 K, from structures that the learned potential PET-MAD proposed. Each functional has its own relaxations. Signs are for an axis along the polarisation, as counted from the fluorite structure. This quantity wasn't checked against measurements in HfO2 or ZrO2."], "members": [{"member": "Hf0.5Zr0.5O2", "r²SCAN": -1.78, "PBEsol": -2.03, "LDA": -2.13, "HSE06": -1.74}, {"member": "HfO2", "r²SCAN": -1.9, "PBEsol": -2.13, "LDA": -2.29, "HSE06": -1.91}, {"member": "ZrO2", "note": "Its own record lists a doubt. The polar phase's ions don't respond linearly to fields of ±1 MV/cm in r²SCAN+rVV10, so its linear values may hold only for much smaller ones.", "r²SCAN": -1.63, "PBEsol": -2.05, "HSE06": -1.6}, {"member": "Hf0.75Zr0.25O2", "r²SCAN": -1.89, "PBEsol": -2.13, "LDA": -2.31, "HSE06": -1.86}, {"member": "Hf0.25Zr0.75O2", "r²SCAN": -1.74, "PBEsol": -2.01, "LDA": -2.07, "HSE06": -1.67}]}, {"quantity": "the tetragonal phase's mean static permittivity", "methods_and_checks": ["DFT, for one domain at 0 K, from structures that the learned potential PET-MAD proposed. Each functional has its own relaxations. Against measurements, the static permittivity of stress-free cells in r²SCAN+rVV10 had errors of −31 to +145% (8 values) in HfO2 and its alloys and −11 to +27% (6 values) in ZrO2 and its alloys."], "members": [{"member": "Hf0.5Zr0.5O2", "note": "In r²SCAN+rVV10, r²SCAN, PBEsol and HSE06 the tetragonal cell has distorted with the cell's own period, and only 49 to 71% of the Hf and Zr that could have eight bonds keep them. That can halve its permittivity.", "r²SCAN+rVV10": 39.3, "r²SCAN": 30.8, "PBEsol": 43.7, "LDA": 37.9, "HSE06": 30.0}, {"member": "HfO2", "note": "In every method the tetragonal cell has distorted with the cell's own period, and only 53% of the Hf and Zr that could have eight bonds keep them. That can halve its permittivity.", "r²SCAN+rVV10": 33.8, "r²SCAN": 40.0, "PBEsol": 38.9, "LDA": 30.0, "HSE06": 36.6}, {"member": "ZrO2", "r²SCAN+rVV10": 40.2, "r²SCAN": 43.2, "PBEsol": 43.9, "LDA": 36.2, "HSE06": 42.6}, {"member": "Hf0.75Zr0.25O2", "note": "In every method the tetragonal cell has distorted with the cell's own period, and only 49 to 53% of the Hf and Zr that could have eight bonds keep them. That can halve its permittivity.", "r²SCAN+rVV10": 29.0, "r²SCAN": 30.2, "PBEsol": 31.3, "LDA": 28.8, "HSE06": 29.3}, {"member": "Hf0.25Zr0.75O2", "note": "In r²SCAN and HSE06 the tetragonal cell has distorted with the cell's own period, and only 53% of the Hf and Zr that could have eight bonds keep them. That can halve its permittivity. The other methods are in a less distorted form.", "r²SCAN+rVV10": 39.1, "r²SCAN": 31.9, "PBEsol": 43.6, "LDA": 37.9, "HSE06": 30.5}], "agreement": {"margin": 0.4, "all methods": {"on_each_member's_sign": {"agree": 5, "disagree": 0}, "on_each_pair's_order": {"agree": 5, "disagree": 4, "too_close_to_tell": 1}}, "r²SCAN against r²SCAN+rVV10": {"on_each_member's_sign": {"agree": 5, "disagree": 0}, "on_each_pair's_order": {"agree": 7, "disagree": 2, "too_close_to_tell": 1}, "mean_difference": -1.06, "mean_absolute_difference_as_percent_of_the_mean_size": 14.4, "mean_absolute_difference_in_changes_between_members_as_percent_of_their_mean_size": 141.9}, "PBEsol against r²SCAN+rVV10": {"on_each_member's_sign": {"agree": 5, "disagree": 0}, "on_each_pair's_order": {"agree": 7, "disagree": 0, "too_close_to_tell": 3}, "mean_difference": 4.0, "mean_absolute_difference_as_percent_of_the_mean_size": 11.0, "mean_absolute_difference_in_changes_between_members_as_percent_of_their_mean_size": 22.9}, "LDA against r²SCAN+rVV10": {"on_each_member's_sign": {"agree": 5, "disagree": 0}, "on_each_pair's_order": {"agree": 7, "disagree": 2, "too_close_to_tell": 1}, "mean_difference": -2.12, "mean_absolute_difference_as_percent_of_the_mean_size": 5.8, "mean_absolute_difference_in_changes_between_members_as_percent_of_their_mean_size": 36.6}, "HSE06 against r²SCAN+rVV10": {"on_each_member's_sign": {"agree": 5, "disagree": 0}, "on_each_pair's_order": {"agree": 7, "disagree": 2, "too_close_to_tell": 1}, "mean_difference": -2.48, "mean_absolute_difference_as_percent_of_the_mean_size": 12.9, "mean_absolute_difference_in_changes_between_members_as_percent_of_their_mean_size": 126.2}}}, {"quantity": "the monoclinic phase's mean static permittivity", "methods_and_checks": ["DFT, for one domain at 0 K, from structures that the learned potential PET-MAD proposed. Each functional has its own relaxations. Against measurements, the static permittivity of stress-free cells in r²SCAN+rVV10 had errors of −31 to +145% (8 values) in HfO2 and its alloys and −11 to +27% (6 values) in ZrO2 and its alloys."], "members": [{"member": "Hf0.5Zr0.5O2", "r²SCAN+rVV10": 17.6, "r²SCAN": 18.0, "PBEsol": 18.5, "LDA": 17.6, "HSE06": 17.4}, {"member": "HfO2", "r²SCAN+rVV10": 16.5, "r²SCAN": 16.9, "PBEsol": 17.4, "LDA": 16.6, "HSE06": 16.3}, {"member": "ZrO2", "r²SCAN+rVV10": 18.7, "r²SCAN": 19.2, "PBEsol": 19.6, "LDA": 18.5, "HSE06": 18.5}, {"member": "Hf0.75Zr0.25O2", "r²SCAN+rVV10": 17.0, "r²SCAN": 17.4, "PBEsol": 17.9, "LDA": 17.1, "HSE06": 16.8}, {"member": "Hf0.25Zr0.75O2", "r²SCAN+rVV10": 18.2, "r²SCAN": 18.6, "PBEsol": 19.1, "LDA": 18.1, "HSE06": 18.0}], "agreement": {"margin": 0.2, "all methods": {"on_each_member's_sign": {"agree": 5, "disagree": 0}, "on_each_pair's_order": {"agree": 10, "disagree": 0}}, "r²SCAN against r²SCAN+rVV10": {"on_each_member's_sign": {"agree": 5, "disagree": 0}, "on_each_pair's_order": {"agree": 10, "disagree": 0}, "mean_difference": 0.42, "mean_absolute_difference_as_percent_of_the_mean_size": 2.4, "mean_absolute_difference_in_changes_between_members_as_percent_of_their_mean_size": 3.6}, "PBEsol against r²SCAN+rVV10": {"on_each_member's_sign": {"agree": 5, "disagree": 0}, "on_each_pair's_order": {"agree": 10, "disagree": 0}, "mean_difference": 0.9, "mean_absolute_difference_as_percent_of_the_mean_size": 5.1, "mean_absolute_difference_in_changes_between_members_as_percent_of_their_mean_size": 0.0}, "LDA against r²SCAN+rVV10": {"on_each_member's_sign": {"agree": 5, "disagree": 0}, "on_each_pair's_order": {"agree": 10, "disagree": 0}, "mean_difference": -0.02, "mean_absolute_difference_as_percent_of_the_mean_size": 0.6, "mean_absolute_difference_in_changes_between_members_as_percent_of_their_mean_size": 14.3}, "HSE06 against r²SCAN+rVV10": {"on_each_member's_sign": {"agree": 5, "disagree": 0}, "on_each_pair's_order": {"agree": 10, "disagree": 0}, "mean_difference": -0.2, "mean_absolute_difference_as_percent_of_the_mean_size": 1.1, "mean_absolute_difference_in_changes_between_members_as_percent_of_their_mean_size": 0.0}}}]}